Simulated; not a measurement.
{"material": "amorphous Si₄O₅N₂", "defect": "H in place of N", "method": "These results are calculated by density functional theory, in the hybrid HSE06 unless a key names another functional. The film is modelled by 6 periodic cells, with no surface, which were chosen from 32 for a low energy, a wide gap and few dangling bonds. First learned NEP potentials quenched them from the melt at about 4 K/ps and a chosen density, with springs against gas molecules, and the learned PET-MAD-S 1.6 annealed those. r²SCAN then aged each by keeping whichever of over 100 local disturbances lowered it, and r²SCAN+rVV10 relaxed it to zero stress. Plain r²SCAN then relaxed its atoms once more. Each site is a random N atom of a cell. The film only relaxes about the defect, and isn't melted or annealed with it, so an impurity that was there during growth may be bonded otherwise. Our plane-wave PAW DFT code relaxed each charge at fixed volume and spin, first in r²SCAN (500 eV) from distorted starts and from the neighbouring charges' structures, and then in HSE06 (450 eV) from the best of those, at the k-point (¼, ¼, ¼), with Γ too for the band edges. Spin–orbit coupling and zero-point motion are left out. Charged cells have Kumagai and Oba's correction, and vertical levels that of Gake et al., both in our own code, with the film's dielectric constants from perturbation theory in r²SCAN, at Γ in one to three of its cells.", "known_error": "In our tests, mostly on vacancies, H and main-group guests in oxides and nitrides, a site's thermodynamic level in HSE06 moved by 0.05 eV in VASP at the same structures (root mean square), by 0.2 in a cell four times as large, and by 0.2 with 60% more starts, which moved a mean of six sites by 0.1. Most hardly moved, and a few by 1 eV or more. Those starts moved HSE06's vertical levels by 0.4 eV, and formation energies in both HSE06 and r²SCAN by 0.2, apart from two sites in Si₃N₄. Where we compared them, HSE06's gaps of such cells lay from about 1.5 eV under measured ones (SiO₂ and AlN) to about 1 over (Nb₂O₅), so whether a level near an edge is in a real film's gap isn't settled.", "check_against_measurements": "We found no measured level of an identified defect in an amorphous nitride. In HSE06, eleven vertical levels in amorphous oxides were 0.9 eV from measured absorption, photoemission and detrapping energies (root mean square), which misses our bar of 0.6, though an absorption also has the attraction that these leave out. The error in a change was 1.2 eV, against 2.1 for predicting none. HSE06's thermodynamic levels in two silicate glasses failed against redox potentials in melts: under 80% of pairs were in order, and changes were worse than predicting none. A melt compensates each charge and these cells don't, and the errors follow the defect's charge, by about 1 eV for each unit.", "warnings": ["Some of these results are doubtful; see the notes after them."], "definitions": "A level is the Fermi level at which two relaxed charges are equal in energy, whatever barrier lies between them. A vertical level keeps the atoms of its first charge, and has no attraction between electron and hole. Each method's edges are its own highest filled and lowest empty levels of the same cell with nothing added. They can be tail states, and they and the film's own traps can lie on the miscoordinated atoms that a fast quench leaves. U is the level at which a charge gains an electron less that at which it loses one. It is given only at sites where every carrier is on or beside the defect, so its mean needn't be the difference of the mean levels. A carrier counts as spread if under about half of it lies in a sphere of 15 atoms' volume. So small a cell can't hold a shallow, hydrogen-like state. A state with no unpaired electron is spin-restricted. Each method has its own state of each charge, which is the lowest that it found, except that one with a spread carrier has to be 0.7 eV lower to count, and one with a carrier trapped elsewhere 0.5 eV. Charges that weren't tried can be lower, as the film itself can trap further carriers. A bond is any contact within 0.45 Å of the covalent radii's sum that no third atom bridges at over 80°. Formation energies have the Fermi level at the method's own valence edge, and exchange atoms with H₂ molecules and N₂ molecules. They leave out what the glass itself gained, where undoing the defect shows a gain. An atom's spin or share is that in its Voronoi cell.", "charges_tried": ["+2", "+1", "0", "−1"], "site": "5 of 6", "place_angstrom": [4.33, 5.38, 3.16], "bonds_of_the_N_that_was_there_in_r2scan": "Si at 1.73, Si at 1.74, Si at 1.75 Å", "the_host_cells_atoms_by_number_of_bonds_in_r2scan": {"N": {"2": 1, "3": 19}, "O": {"2": 49, "3": 1}, "Si": {"4": 40}}, "structure_before_relaxing_made_from_the_r2scan_host": {"lattice_angstrom": [[11.436, -0.091, 0.064], [-0.092, 11.406, 0.148], [0.065, 0.148, 11.152]], "positions_angstrom": {"N1": [10.45, 8.49, 7.92], "N2": [9.74, 11.21, 1.17], "N3": [2.96, 6.52, 1.05], "N4": [5.6, 7.33, 1.32], "N5": [2.16, 5.39, 9.82], "N6": [3.51, 3.82, 0.92], "N7": [11.22, 1.05, 9.98], "N8": [2.45, 9.31, 1.1], "N9": [0.33, 5.61, 5.06], "N10": [7.03, 7.51, 9.93], "N11": [4.31, 1.19, 1.29], "N12": [8.2, 6.93, 7.5], "N13": [7.2, 0.73, 1.1], "N14": [5.28, 9.98, 1.99], "N15": [6.26, 11.31, 6.02], "N16": [2.19, 2.65, 9.19], "N17": [9.1, 6.66, 4.91], "N18": [1.09, 6.95, 7.54], "N19": [9.8, 6.37, 9.81], "O20": [4.19, 5.6, 5.84], "O21": [6.23, 3.07, 0.58], "O22": [2.22, 8.06, 9.94], "O23": [4.86, 5.73, 10.52], "O24": [0.94, 4.33, 7.57], "O25": [7.29, 8.11, 3.23], "O26": [6.69, 2.39, 7.07], "O27": [11.41, 8.08, 5.4], "O28": [8.11, 5.45, 2.86], "O29": [5.93, 6.0, 7.82], "O30": [3.61, 6.83, 8.09], "O31": [10.62, 11.05, 7.28], "O32": [7.74, 1.95, 4.75], "O33": [1.38, 9.65, 6.94], "O34": [5.77, 0.77, 3.4], "O35": [5.89, 3.79, 4.95], "O36": [8.21, 4.31, 6.11], "O37": [3.22, 10.98, 3.24], "O38": [0.96, 0.05, 1.4], "O39": [11.27, 3.72, 9.96], "O40": [10.38, 4.05, 3.48], "O41": [2.35, 0.18, 10.29], "O42": [8.47, 3.08, 1.95], "O43": [10.83, 7.11, 2.96], "O44": [11.01, 2.24, 1.1], "O45": [3.73, 8.16, 3.11], "O46": [1.71, 4.38, 3.02], "O47": [0.44, 7.33, 0.61], "O48": [10.23, 5.76, 7.17], "O49": [0.22, 10.03, 10.8], "O50": [4.71, 2.51, 9.94], "O51": [1.6, 0.58, 7.84], "O52": [6.08, 8.7, 7.55], "O53": [3.87, 2.71, 3.37], "O54": [4.31, 1.54, 7.54], "O55": [10.2, 5.16, 1.26], "O56": [7.99, 11.05, 3.52], "O57": [0.58, 2.87, 4.9], "O58": [8.27, 10.01, 7.29], "O59": [7.67, 9.54, 1.24], "O60": [1.11, 0.33, 5.26], "O61": [4.05, 4.14, 7.96], "O62": [9.16, 7.47, 0.86], "O63": [9.38, 10.39, 9.61], "O64": [6.46, 6.28, 4.73], "O65": [7.49, 5.68, 11.44], "O66": [6.15, 11.28, 8.44], "O67": [10.83, 0.9, 3.4], "O68": [8.9, 2.52, 10.7], "O69": [1.83, 1.58, 3.05], "Si70": [0.71, 1.43, 4.19], "Si71": [5.82, 1.01, 7.18], "Si72": [3.29, 4.06, 2.65], "Si73": [7.16, 3.13, 5.7], "Si74": [1.98, 7.77, 0.42], "Si75": [6.14, 6.56, 11.08], "Si76": [6.46, 8.71, 1.93], "Si77": [10.53, 6.76, 1.38], "Si78": [0.43, 4.24, 4.03], "Si79": [8.2, 10.95, 1.85], "Si80": [5.21, 5.24, 4.64], "Si81": [10.77, 6.86, 4.54], "Si82": [9.67, 10.0, 8.05], "Si83": [0.43, 5.59, 6.76], "Si84": [7.76, 6.69, 3.84], "Si85": [3.83, 2.69, 8.61], "Si86": [10.4, 10.98, 10.72], "Si87": [9.7, 7.01, 8.34], "Si88": [2.21, 6.85, 8.86], "Si89": [10.54, 2.49, 10.7], "Si90": [0.77, 11.15, 6.87], "Si91": [4.67, 2.62, 0.38], "Si92": [5.69, 0.29, 1.81], "Si93": [3.62, 9.64, 2.38], "Si94": [8.71, 5.83, 6.33], "Si95": [0.4, 8.38, 6.9], "Si96": [3.38, 1.22, 2.77], "Si97": [1.27, 4.06, 9.17], "Si98": [7.68, 2.35, 0.74], "Si99": [6.68, 10.19, 7.3], "Si100": [4.44, 5.62, 7.44], "Si101": [7.05, 0.5, 4.37], "Si102": [8.53, 6.79, 10.74], "Si103": [6.75, 7.35, 8.24], "Si104": [4.18, 6.84, 2.22], "Si105": [1.48, 10.52, 0.4], "Si106": [1.43, 1.13, 9.33], "Si107": [9.27, 4.42, 2.36], "Si108": [3.35, 5.38, 11.11], "Si109": [11.04, 0.76, 1.8], "H110": [4.33, 5.38, 3.16]}}, "gap_in_hse06_ev": 5.08, "gap_in_r2scan_ev": 4.14, "levels": [{"charges": "+2/+1", "above_valence_edge_in_hse06_ev": 1.21, "below_conduction_edge_in_hse06_ev": 3.88, "above_valence_edge_in_r2scan_ev": 0.56}, {"charges": "+1/0", "above_valence_edge_in_hse06_ev": 0.51, "below_conduction_edge_in_hse06_ev": 4.57, "above_valence_edge_in_r2scan_ev": -0.07}, {"charges": "0/−1", "above_valence_edge_in_hse06_ev": 4.2, "below_conduction_edge_in_hse06_ev": 0.88, "above_valence_edge_in_r2scan_ev": 3.42, "notes_on_hse06": ["Here the spin changes on the atoms beside the H, and hardly on the H itself."]}, {"charges": "+2/0", "above_valence_edge_in_hse06_ev": 0.86, "below_conduction_edge_in_hse06_ev": 4.22, "above_valence_edge_in_r2scan_ev": 0.25}], "vertical_levels": [{"from_charge": "+2", "to_charge": "+1", "above_valence_edge_in_hse06_ev": 2.58, "below_conduction_edge_in_hse06_ev": 2.51}, {"from_charge": "+1", "to_charge": "+2", "above_valence_edge_in_hse06_ev": -0.45, "below_conduction_edge_in_hse06_ev": 5.53, "notes_on_hse06": ["Here it lies within the valence band."]}, {"from_charge": "+1", "to_charge": "0", "above_valence_edge_in_hse06_ev": 3.93, "below_conduction_edge_in_hse06_ev": 1.16}, {"from_charge": "−1", "to_charge": "0", "above_valence_edge_in_hse06_ev": 0.82, "below_conduction_edge_in_hse06_ev": 4.26}], "u_by_charge_in_hse06_ev": {"+1": -0.7, "0": 3.69}, "states_in_hse06": [{"charge": "+2", "unpaired_electrons": 0, "lowest_of_the_charges_tried_at_fermi_levels": "below 0.86 eV", "formation_energy_in_hse06_ev": 2.61, "formation_energy_in_r2scan_ev": 4.05, "correction_included_in_hse06_ev": 1.15, "bonds_of_the_added_H": "Si at 1.66, Si at 1.82 Å", "unpaired_electrons_tried_in_either_method": [0], "starts": {"HSE06": 1, "r²SCAN": 10}, "largest_force_ev_per_angstrom": 0.019, "relaxed_positions_of_atoms_that_moved_over_0.15_angstrom": {"N6": [3.36, 3.66, 0.96], "O23": [4.82, 5.59, 10.68], "O31": [10.67, 11.04, 7.12], "O32": [7.59, 1.99, 4.66], "O34": [5.6, 0.72, 3.32], "O60": [1.3, 0.34, 5.18], "O64": [6.5, 6.4, 4.83], "O67": [10.98, 0.88, 3.35], "O69": [2.03, 1.74, 2.93], "Si72": [2.69, 3.3, 2.52], "Si80": [5.3, 5.37, 4.81], "Si92": [5.73, 0.21, 1.63], "Si96": [3.85, 1.12, 2.93], "Si104": [4.19, 6.98, 2.14], "H110": [4.58, 5.69, 3.35]}}, {"charge": "+1", "unpaired_electrons": 1, "carriers": "on or beside the defect", "formation_energy_in_hse06_ev": 3.82, "formation_energy_in_r2scan_ev": 4.62, "correction_included_in_hse06_ev": 0.26, "bonds_of_the_added_H": "Si at 1.46 Å", "atoms_with_most_spin": [{"atom": "Si104", "spin": 0.52, "from_the_added_atom_angstrom": 2.4, "bonds": "O at 1.65, N at 1.72, N at 1.75 Å"}, {"atom": "H110", "spin": 0.16}], "unpaired_electrons_tried_in_either_method": [1], "starts": {"HSE06": 1, "r²SCAN": 15}, "largest_force_ev_per_angstrom": 0.027, "relaxed_positions_of_atoms_that_moved_over_0.15_angstrom": {"N6": [3.38, 3.7, 0.95], "O23": [4.83, 5.59, 10.66], "O25": [7.14, 8.0, 3.3], "O26": [6.94, 2.18, 7.28], "O31": [10.63, 11.02, 7.1], "O35": [5.9, 3.68, 5.45], "O36": [8.36, 4.21, 6.2], "O38": [1.05, 0.16, 1.31], "O51": [1.53, 0.67, 7.72], "O60": [1.26, 0.33, 5.14], "O64": [6.69, 6.12, 5.02], "O67": [10.99, 0.92, 3.3], "O69": [2.05, 1.77, 2.92], "Si70": [0.85, 1.45, 4.09], "Si72": [2.74, 3.34, 2.52], "Si73": [7.28, 3.02, 5.94], "Si80": [5.4, 5.11, 4.9], "Si92": [5.75, 0.22, 1.66], "Si96": [3.85, 1.13, 2.94], "H110": [4.96, 5.06, 3.51]}}, {"charge": "0", "unpaired_electrons": 0, "carriers": "on or beside the defect", "lowest_of_the_charges_tried_at_fermi_levels": "above 0.86 eV and below 4.20 eV", "formation_energy_in_hse06_ev": 4.33, "formation_energy_in_r2scan_ev": 4.55, "bonds_of_the_added_H": "Si at 1.44 Å", "shortest_new_or_shortened_unbridged_contacts_between_the_films_cations": ["Si72–Si80 at 2.41 Å"], "unpaired_electrons_tried_in_either_method": [0, 2], "starts": {"HSE06": 1, "r²SCAN": 24}, "largest_force_ev_per_angstrom": 0.042, "relaxed_positions_of_atoms_that_moved_over_0.15_angstrom": {"N4": [5.53, 7.52, 1.2], "N6": [3.72, 3.96, 1.22], "O25": [7.16, 7.95, 3.25], "O26": [6.91, 2.21, 7.33], "O28": [8.29, 5.41, 2.77], "O32": [7.85, 1.89, 4.91], "O35": [5.85, 3.52, 5.36], "O36": [8.25, 4.24, 6.25], "O40": [10.61, 4.04, 3.36], "O41": [2.35, 0.15, 10.11], "O42": [8.64, 3.04, 1.94], "O45": [3.64, 8.31, 3.07], "O46": [2.0, 4.46, 3.31], "O50": [4.67, 2.73, 10.09], "O51": [1.53, 0.67, 7.68], "O53": [3.86, 2.47, 3.59], "O54": [4.43, 1.53, 7.73], "O59": [7.73, 9.55, 1.39], "O64": [6.37, 5.84, 4.44], "O66": [6.15, 11.11, 8.51], "O69": [1.75, 1.67, 2.91], "Si71": [5.9, 0.93, 7.33], "Si72": [3.56, 3.98, 3.04], "Si73": [7.26, 2.99, 5.95], "Si78": [0.58, 4.26, 4.09], "Si80": [5.13, 4.8, 4.67], "Si84": [7.7, 6.5, 3.78], "Si91": [4.76, 2.72, 0.53], "Si104": [4.13, 7.09, 2.11], "Si107": [9.45, 4.38, 2.3], "H110": [4.38, 6.01, 3.01]}}, {"charge": "−1", "unpaired_electrons": 1, "carriers": "on or beside the defect", "lowest_of_the_charges_tried_at_fermi_levels": "above 4.20 eV", "formation_energy_in_hse06_ev": 8.53, "formation_energy_in_r2scan_ev": 7.97, "correction_included_in_hse06_ev": 0.33, "bonds_of_the_added_H": "Si at 1.49 Å", "shortest_new_or_shortened_unbridged_contacts_between_the_films_cations": ["Si72–Si80 at 2.40 Å"], "atoms_with_most_spin": [{"atom": "Si104", "spin": 0.48, "from_the_added_atom_angstrom": 2.2, "bonds": "O at 1.65, N at 1.72, N at 1.75 Å"}, {"atom": "H110", "spin": 0.1}], "unpaired_electrons_tried_in_either_method": [1], "starts": {"HSE06": 1, "r²SCAN": 19}, "largest_force_ev_per_angstrom": 0.016, "relaxed_positions_of_atoms_that_moved_over_0.15_angstrom": {"N6": [3.61, 3.89, 1.11], "N17": [9.25, 6.76, 4.88], "O25": [7.09, 8.02, 3.29], "O27": [11.58, 8.08, 5.38], "O50": [4.67, 2.69, 10.0], "O51": [1.54, 0.69, 7.72], "O53": [3.78, 2.5, 3.49], "O64": [6.96, 6.26, 5.24], "O69": [1.7, 1.57, 2.91], "Si72": [3.35, 4.0, 2.91], "Si80": [4.96, 4.95, 4.41], "Si94": [8.36, 5.96, 6.15], "Si96": [3.26, 1.17, 2.69], "H110": [5.56, 5.97, 3.51]}}], "notes_on_the_results": {"warnings": ["HSE06 often shares a hole between two O in silica, as at five of our six sites of Al there, where spin resonance finds it on one.", "In Si₃N₄, in both HSE06 and r²SCAN, a longer search lowered a few sites of defects in place of N by 2 eV or more, as the network rebonded about them, so these formation energies are the least settled."]}}